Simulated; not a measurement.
{"formula": "C6H4Cl2O2S", "space_group": "P2_1/c", "property": "spin–orbit splittings at the band edges", "method": {"name": "r²SCAN with spin–orbit coupling", "program": "dft", "known_error": "In our tests on 11 semiconductors with no atom heavier than tellurium, r²SCAN's split-off energies were typically 5% under the measured ones (in Carrier and Wei, arXiv:cond-mat/0403409), while its gaps are usually too narrow, and its spin splittings have had only one test against measurement (Sakano et al., arXiv:1205.3005)."}, "notes": ["The bands, and so the gap, were made self-consistent with spin–orbit coupling, with no atom moved.", "The crystal has an inversion, which with time reversal keeps every level twofold, so no band's spins are split.", "Coordinates of k are in the reciprocal axes of the conventional cell.", "The remaining notes are on the crystal's structure and ground state.", "In a crystal of molecules, the gap in r²SCAN+rVV10 was typically 35 to 45% narrower than by G₀W₀ in our tests."], "structure": {"cell": {"a": 5.015, "b": 7.717, "c": 19.449, "beta": 91.72}, "sites": [["C", "4e", 0.0319, 0.0354, 0.1573], ["C", "4e", 0.1232, 0.2165, 0.5948], ["C", "4e", 0.1485, 0.5192, 0.3965], ["C", "4e", 0.1842, 0.01, 0.2696], ["C", "4e", 0.1909, 0.1879, 0.1519], ["C", "4e", 0.4369, 0.0981, 0.2488], ["H", "4e", 0.0429, 0.1036, 0.2899], ["H", "4e", 0.2284, 0.5906, 0.8074], ["H", "4e", 0.4266, 0.5044, 0.2731], ["H", "4e", 0.4656, 0.6624, 0.2073], ["O", "4e", 0.0607, 0.5765, 0.7106], ["O", "4e", 0.3809, 0.2331, 0.1989], ["S", "4e", 0.1318, 0.6893, 0.4537], ["Cl", "4e", 0.2609, 0.0235, 0.5723], ["Cl", "4e", 0.3661, 0.1479, 0.9101]], "relaxed_in": "r²SCAN+rVV10", "starting_structure": "a measured one from the Crystallography Open Database"}, "values": {"r²SCAN_gap_without_the_coupling_eV": 3.37, "r²SCAN_gap_with_the_coupling_eV": 3.37, "valence_top_at": "near k = (0.29, 0.33, 0.08)", "conduction_bottom_at": "Γ", "valence_spin_splitting_meV": 0, "valence_spin_splitting_coefficient_α_eV_Å": 0, "conduction_spin_splitting_meV": 0, "conduction_spin_splitting_coefficient_α_eV_Å": 0}, "ground_state": {"method": "r²SCAN+rVV10", "program": "dft", "energy_above_hull_meV_per_atom": 354, "magnetic_order": "none"}, "notes_on_the_results": {"notes": ["Without the coupling, neither edge is a threefold level that lies clear of the other bands, so no split-off energy is given.", "The remaining notes are on the crystal's structure and ground state.", "Its volume ends 7% smaller than in the measured structure from which it began. The calculation leaves out thermal and zero-point expansion.", "Another structure of this formula, in space group P2_1/c too, made of separate C₆H₄O₂SCl₂ molecules whose atoms are bonded differently, lies 89 meV per atom below the crystal."]}, "run_times": {"this_property": ["r²SCAN single point, 2 runs (60 atoms): 8 s (18 k-points) and 11 s (56 k-points) on 16 vCPUs (AMD EPYC).", "r²SCAN single point with band energies, 2 runs (60 atoms, 18 k-points): 17 s (bands at 55 k-points) and 18 s (bands at 22 k-points) on 16 vCPUs.", "r²SCAN+SOC single point with band energies (60 atoms, 18 k-points, with a search for the band edges over many further k-points): 32 s on 16 vCPUs (AMD EPYC).", "Together these used 23 vCPU-minutes."]}}